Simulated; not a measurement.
{"formula": "In3Ga9Al2", "space_group": "Immm", "property": "Bader charges", "method": {"name": "r²SCAN, with Bader's analysis of the density", "program": "our DFT code", "known_error": "In our tests on over 100 crystals, our DFT code's and VASP's mean charges of an element differed by 0.01 e in the median, and by about 0.3 e at most, in perchlorates, where our DFT code's match a calculation with all the electrons."}, "notes": ["Sites are numbered by element in the order of the structure's list, and are given only where an element's atoms differ by 0.05 e or more.", "A Bader charge is not an oxidation state: in a salt it's usually smaller, and in an alloy it also counts how the atoms share the space.", "Our own script averages the atoms' charges, and gives any maximum of the density on a bond between two like atoms of a non-metal or metalloid to those atoms.", "Electrons between the atoms, as in an electride, count as an atom's unless the density has a maximum there."], "structure": {"cell": {"a": 4.116, "b": 10.842, "c": 12.369}, "sites": [["In", "2a", 0, 0, 0], ["In", "4i", 0, 0, 0.3165], ["Ga", "2d", 0.5, 0, 0.5], ["Ga", "8l", 0, 0.2841, 0.145], ["Ga", "8l", 0, 0.3796, 0.3423], ["Al", "4h", 0, 0.1982, 0.5]], "relaxed_in": "r²SCAN", "starting_structure": "a calculated one from the Alexandria database"}, "values": {"mean_charges_e": {"In": 0.27, "Ga": -0.25, "Al": 0.74}, "charges_of_unlike_sites_e": {"In1": 0.34, "In2": 0.23}, "mean_basin_volumes_Å3": {"In": 23.0, "Ga": 19.8, "Al": 14.2}}, "ground_state": {"method": "r²SCAN", "program": "our DFT code", "energy_above_hull_meV_per_atom": 81, "magnetic_order": "none"}, "run_times": {"this_property": ["Our DFT code, r²SCAN single point with Bader charges (14 atoms, 324 k-points): 15 s on 16 vCPUs (AMD EPYC)."]}}